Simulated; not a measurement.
{"material": "amorphous As₄₄In₁₈S₃₈", "family": "infrared chalcogenide glasses", "design": {"base": "As", "second": "S", "second_percent": 38, "third": "In", "third_percent": 18, "fourth": null, "fourth_percent": 0}, "nominal_atomic_percent": {"As": 44.0, "In": 18.0, "S": 38.0}, "method": "A learned potential (a NEP) cooled 6 melts of about 100 atoms (starting temperature 1200 K) at 0.7 K/ps, under 0.3 GPa, and another, PET-MAD, annealed them. r²SCAN+rVV10 then relaxed each glass's atoms and volume at 0 K. The melts were cooled under a load, which was chosen to bring six trial glasses near their measured densities. So fast a quench leaves more disorder than a real glass has, and the composition may really crystallise or unmix. VASP then calculated the cells in r²SCAN+rVV10 at one k-point, without spin. A cell counts as relaxed if no force is over 0.15 eV/Å. A learned potential proposes how the ions follow a strain or a field, and directions in which it slides are pinned. That can leave one cell's modulus a fifth too high. The moduli are Voigt's averages, an upper bound. Neighbours are counted within 0.4 Å of the sum of their covalent radii but not across four-membered rings, and their means are over the atoms. The mean bond length averages each kind of bond's median. The formation energy is from the elements' crystals and molecules, whose runs had their own cutoff and k-meshes, with no correction. The electrons' responses are plain r²SCAN's. The spectrum is of independent electrons on a finer mesh, with the empty bands raised by HSE06's shift. Tauc's line is fitted where α is 100,000 to 400,000 per cm. The index is at 1550 nm, from that spectrum alone. The index leaves out the defects' absorption, below the Tauc gap or under 0.25 eV in r²SCAN. A nearly gapless cell's index can be a fifth from the others'.", "check_against_measurements": {"summary": "Against measurements on chalcogenide films and glasses, this method's mean error, and its root-mean-square error in a change, were: density 3% low and 4% (32 cases, and 1 with no value); Young's modulus 14% low and 20% (32 cases); index 7% high and 11% (18 cases); dielectric constant κ 4% high and 24% (8 cases, and 2 with no value); Tauc gap 22% low and 29% (27 cases). Over amorphous materials of all sorts, they were 1% high and 2% for 50 bond lengths, and 1% high and 13% for 53 coordination numbers. Between like materials the Tauc gap did no better than predicting no change. There were too few cases to judge dielectric constant κ. No formation energy or thermal conductivity was compared.", "properties": {"density": {"bar": "met", "least_change_taken_as_resolved": "10%"}, "Young's modulus": {"bar": "missed, with an error in a change of 20%, against a bar of 13% and 44% for predicting no change", "least_change_taken_as_resolved": "22%"}, "refractive index": {"bar": "missed, with an error in a change of 11%, against a bar of 3.5% and 22% for predicting no change", "least_change_taken_as_resolved": "13%"}, "mean bond length": {"bar": "missed, with an error in a change of 2.7% among films, against a bar of 2% and 22% for predicting no change", "least_change_taken_as_resolved": "4%"}, "mean coordination number": {"bar": "missed, with an error in a change of 13% (15% among films), against a bar of 10% and 69% for predicting no change", "least_change_taken_as_resolved": "17%"}}, "failed": {"Tauc gap, between like materials": "an error in a change of 29%, against a bar of 9% and 24% for predicting no change"}}, "remarks": ["Tauc's line is fitted to the cells' mean r²SCAN spectrum of independent electrons, raised by that much, where α is 100,000 to 400,000 cm⁻¹."], "density_g_per_cm3": {"mean": 4.379, "standard_error": 0.023, "cells": 6}, "youngs_modulus_gpa": {"mean": 32.283, "standard_error": 1.486, "cells": 6}, "refractive_index": {"mean": 3.044, "standard_error": 0.024, "cells": 4}, "static_dielectric_constant": {"mean": 15.271, "standard_error": 0.428, "cells": 3}, "tauc_gap_ev": {"mean": 1.307, "standard_error": 0.026, "cells": 4}, "mean_coordination": {"mean": 3.233, "standard_error": 0.026, "cells": 6}, "mean_bond_length_angstrom": {"mean": 2.509, "standard_error": 0.004, "cells": 6}, "formation_energy_ev_per_atom": {"mean": -0.222, "standard_error": 0.005, "cells": 6}, "reuss_lower_bound_on_youngs_modulus_gpa": 29.572, "neighbours": {"As": {"As": {"number": 2.386, "median_distance_angstrom": 2.499}, "In": {"number": 0.14, "median_distance_angstrom": 2.7}, "S": {"number": 0.564, "median_distance_angstrom": 2.277}}, "In": {"As": {"number": 0.343, "median_distance_angstrom": 2.7}, "S": {"number": 4.343, "median_distance_angstrom": 2.575}}, "S": {"As": {"number": 0.654, "median_distance_angstrom": 2.277}, "In": {"number": 2.057, "median_distance_angstrom": 2.575}}}, "spectrum": {"note": "Near and below the gap it includes the defect states that so fast a quench leaves.", "photon_energy_ev": [0.3, 0.8, 1.3, 1.8, 2.3, 2.8, 3.3, 3.8, 4.3], "epsilon_2": [0.0, 0.0, 0.249, 2.401, 4.374, 6.858, 8.606, 10.07, 10.674]}, "notes_on_the_results": {"remarks": ["Cell 4 gave no response to a field. The electrons didn't reach self-consistency.", "HSE06's highest filled and lowest empty levels at Γ, which may be a defect's, lie 1.37, 1.34, 1.37, 1.44 eV apart in the cells. It puts the six levels on each side of the gap 0.44 eV further apart, on average, than r²SCAN does.", "The cells' own indices are 3.114, 3.031, 3.017, 3.015, and those cells' mean density is 4.370 g/cm³."]}, "run_times": ["melt and quench on a learned NEP in LAMMPS, and an anneal on PET-MAD-S 1.6, 6 runs (100 atoms): 1,278 to 1,585 s each on 4 vCPUs (AMD EPYC).", "r²SCAN+rVV10 relaxation in VASP, 6 runs (100 atoms): 429 to 705 s each on 16 vCPUs (AMD EPYC, Intel Xeon).", "r²SCAN response to a field in VASP, 3 runs (100 atoms): 905 to 2,712 s each on 16 vCPUs (AMD EPYC, Intel Xeon).", "r²SCAN+rVV10 force constants in VASP, 3 runs (100 atoms): 357 to 730 s each on 16 vCPUs (AMD EPYC, Intel Xeon).", "r²SCAN+rVV10 elastic constants in VASP, 6 runs (100 atoms): 581 to 880 s each on 16 vCPUs (AMD EPYC, Intel Xeon).", "HSE06 levels in VASP, 4 runs (100 atoms): 97 to 177 s each on 16 vCPUs (AMD EPYC, Intel Xeon).", "r²SCAN optical spectrum in VASP, 4 runs (100 atoms): 316 to 783 s each on 16 vCPUs (AMD EPYC, Intel Xeon).", "r²SCAN response to a field in VASP, with no result: 5,834 s on 16 vCPUs (AMD EPYC)."]}